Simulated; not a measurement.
{"formula": "Ba3MgRu2O9", "space_group": "P6_3/mmc", "property": "Raman spectrum", "method": {"name": "harmonic modes at Γ, from force constants by displacements in r²SCAN, and Raman tensors by perturbation theory in PBEsol, with Placzek's formula for a powder's areas at 532 nm and 300 K, off resonance", "program": "The DFT code, with our own scripts for the modes, their symmetries and their areas", "known_error": "In our tests on 11 magnets with a gap, ten of them with a U, half of 62 measured Raman lines were met within 1.2%, and nine in ten within 3.8%."}, "notes": ["Strongest means of largest area. Widths aren't calculated, and a narrow line may stand taller.", "At third order the DFT code takes a magnet only in a GGA without a U, whose gap is usually far too narrow, and the response may then be several times too large. So the lines' areas, the permittivity and any longitudinal frequency are unsettled, and nothing that rests on them counts as a value.", "Only a few kinds of bond are examined in naming a mode's motion, so it may also stretch others.", "Scattering by magnons is left out.", "The remaining notes are on the crystal's structure and ground state.", "r²SCAN can choose the wrong magnetic order, or give one to a crystal that really has none."], "caution": "Some of these results are doubtful; see the notes after them.", "structure": {"cell": {"a": 5.773, "c": 14.167}, "sites": [["Ba", "2b", 0, 0, 0.25], ["Ba", "4f", "1/3", "2/3", 0.0905], ["Mg", "2a", 0, 0, 0], ["Ru", "4f", "1/3", "2/3", 0.6536], ["O", "6h", 0.5165, 0.033, 0.25], ["O", "12k", 0.1717, 0.3434, 0.5833]], "relaxed_in": "r²SCAN", "starting_structure": "a calculated one from the Materials Project"}, "values": {"lines_allowed_by_symmetry": 19, "strongest_line_cm-1": null, "strongest_line_percent_of_area": null, "strongest_line_efficiency_1e-9_per_cm_per_sr": null, "total_efficiency_1e-9_per_cm_per_sr": null, "lines": [{"frequency_cm-1": 64, "symmetry": "E2g", "area_percent_of_strongest": null, "kinetic_energy_and_motion": "Ba 69%, Ru 19%"}, {"frequency_cm-1": 86, "symmetry": "E1g", "area_percent_of_strongest": null, "kinetic_energy_and_motion": "Ba 50%, O 32%, Ru 19%"}, {"frequency_cm-1": 95, "symmetry": "A1g", "area_percent_of_strongest": null, "kinetic_energy_and_motion": "Ba 99%"}, {"frequency_cm-1": 114, "symmetry": "E2g", "area_percent_of_strongest": null, "kinetic_energy_and_motion": "Ba 98%"}, {"frequency_cm-1": 125, "symmetry": "E1g", "area_percent_of_strongest": null, "kinetic_energy_and_motion": "Ba 50%, O 38%"}, {"frequency_cm-1": 140, "symmetry": "E2g", "area_percent_of_strongest": null, "kinetic_energy_and_motion": "O 36%, Ru 32%, Ba 32%"}, {"frequency_cm-1": 186, "symmetry": "E2g", "area_percent_of_strongest": null, "kinetic_energy_and_motion": "O 90%"}, {"frequency_cm-1": 242, "symmetry": "A1g", "area_percent_of_strongest": null, "kinetic_energy_and_motion": "Ru 76%, O 23%"}, {"frequency_cm-1": 253, "symmetry": "E1g", "area_percent_of_strongest": null, "kinetic_energy_and_motion": "Ru 57%, O 43%"}, {"frequency_cm-1": 345, "symmetry": "E1g", "area_percent_of_strongest": null, "kinetic_energy_and_motion": "O 96%"}, {"frequency_cm-1": 347, "symmetry": "E2g", "area_percent_of_strongest": null, "kinetic_energy_and_motion": "O 98%"}, {"frequency_cm-1": 380, "symmetry": "A1g", "area_percent_of_strongest": null, "kinetic_energy_and_motion": "O 92%"}, {"frequency_cm-1": 388, "symmetry": "E2g", "area_percent_of_strongest": null, "kinetic_energy_and_motion": "O 87%"}, {"frequency_cm-1": 423, "symmetry": "E1g", "area_percent_of_strongest": null, "kinetic_energy_and_motion": "O 100%; stretches Ru–O"}, {"frequency_cm-1": 495, "symmetry": "E2g", "area_percent_of_strongest": null, "kinetic_energy_and_motion": "O 89%; stretches Ru–O"}, {"frequency_cm-1": 583, "symmetry": "A1g", "area_percent_of_strongest": null, "kinetic_energy_and_motion": "O 90%; stretches Ru–O"}, {"frequency_cm-1": 591, "symmetry": "E1g", "area_percent_of_strongest": null, "kinetic_energy_and_motion": "O 91%; stretches Ru–O"}, {"frequency_cm-1": 601, "symmetry": "E2g", "area_percent_of_strongest": null, "kinetic_energy_and_motion": "O 86%; stretches Ru–O"}, {"frequency_cm-1": 766, "symmetry": "A1g", "area_percent_of_strongest": null, "kinetic_energy_and_motion": "O 95%; stretches Ru–O"}], "optical_modes_by_where_symmetry_allows_them": {"Raman": "5A1g + 6E1g + 8E2g", "infrared": "6A2u + 8E1u", "neither Raman nor infrared": "A1u + 2A2g + 6B1g + 2B1u + B2g + 6B2u + 7E2u"}, "mean_electronic_permittivity_in_PBEsol": null}, "ground_state": {"method": "r²SCAN", "program": "dft", "energy_above_hull_meV_per_atom": 0, "magnetic_order": "antiferromagnetic"}, "notes_on_the_results": {"notes": ["By the unsettled areas, the line of largest area, at 380 cm⁻¹ and of symmetry A1g, has an efficiency of 14403 × 10⁻⁹ per cm and steradian, and 32% of the area of all the lines. Together, they have 45702 × 10⁻⁹ per cm and steradian.", "The line at 766 cm⁻¹ is 84% as strong as the strongest, so a small error could make them change places.", "In the vibration at 380 cm⁻¹, with the largest move of an atom taken as 0.1 Å, the first-order changes of length include −0.10 to +0.10 Å for Ba–O (2.89 to 2.94 Å long, and changing most at 2.92).", "For the three strongest lines by the unsettled areas, the sites with at least 15% of the kinetic energy are: O2 (89%) in the A1g line at 380 cm⁻¹; O2 (93%) in the A1g line at 766 cm⁻¹; O1 (89%) in the A1g line at 583 cm⁻¹. An element's sites are numbered in the structure's order.", "With a least direct gap of only 0.61 eV in PBEsol, the Raman strengths are rough, and in our test a gap of 1.2 eV gave ZnO the wrong strongest line. They grow fast as a gap narrows, so any error in the gap shows in them, and a laser of 2.33 eV that is near the real gap, or above it, gives other strengths, by resonance.", "A separate calculation of its harmonic spectrum, by frozen waves, found no imaginary mode at its own wavevectors.", "The remaining notes are on the crystal's structure and ground state.", "Without a U, the gap in r²SCAN of a compound with moments on an open d shell can be several times too narrow.", "The ground state leaves out spin–orbit coupling, which is strong on Ru, and can change or remove the moments, and with them the order and any gap."]}, "run_times": {"this_property": ["r²SCAN finite-difference Γ-point phonons with their ground state (30 atoms, 108 k-points, spin-polarised): 42 min on 16 vCPUs (AMD EPYC).", "PBEsol single point, 2 runs (30 atoms, 32 k-points, spin-polarised): 17 to 23 s each on 4 vCPUs (AMD EPYC).", "PBEsol single point (30 atoms, 147 k-points, spin-polarised): 18 s on 16 vCPUs (AMD EPYC).", "PBEsol DFPT Raman tensors and χ⁽²⁾ with their ground state (30 atoms, 32 k-points, 256-point k-mesh for the field's response in a reduced basis, spin-polarised): 61 min on 32 vCPUs (AMD EPYC).", "PBEsol single point with band energies, 2 runs (30 atoms, 147 k-points, spin-polarised): 21 s (bands at 5 k-points) and 32 s (bands at 49 k-points) on 16 vCPUs (AMD EPYC).", "Together these used 44 vCPU-hours."]}}